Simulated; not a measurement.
{"formula": "CuSc2SbO6", "space_group": "R3", "property": "spin–orbit splittings at the band edges", "method": {"name": "r²SCAN with spin–orbit coupling", "program": "dft", "known_error": "In our tests on 11 semiconductors with no atom heavier than tellurium, r²SCAN's split-off energies were typically 5% under the measured ones (in Carrier and Wei, arXiv:cond-mat/0403409), while its gaps are usually too narrow, and its spin splittings have had only one test against measurement (Sakano et al., arXiv:1205.3005)."}, "notes": ["The bands, and so the gap, were made self-consistent with spin–orbit coupling, with no atom moved.", "Coordinates of k are in the reciprocal axes of the conventional cell.", "The remaining notes are on the crystal's structure and ground state.", "r²SCAN binds monovalent Cu in oxides too weakly against divalent Cu and the metal, by about 0.1 eV for each Cu atom in our test against measurement. So it makes Cu₂O unstable against CuO and Cu, though the real one is stable.", "r²SCAN puts Cu's and Ag's filled d levels too high, so such a compound's gap is typically 0.8 to 1.5 eV too narrow, and can close."], "caution": "Some of these results are doubtful; see the notes after them.", "structure": {"cell": {"a": 5.327, "c": 14.612}, "sites": [["Cu", "3a", 0, 0, 0], ["Sc", "3a", 0, 0, 0.2355], ["Sc", "3a", 0, 0, 0.7454], ["Sb", "3a", 0, 0, 0.4379], ["O", "9b", 0.0045, 0.3464, 0.1673], ["O", "9b", 0.0233, 0.7262, 0.3453]], "relaxed_in": "r²SCAN", "starting_structure": "a calculated one from the Alexandria database"}, "values": {"r²SCAN_gap_without_the_coupling_eV": 1.15, "r²SCAN_gap_with_the_coupling_eV": 1.12, "valence_top_at": "near k = (0.53, −0.06, 0.42)", "conduction_bottom_at": "Γ", "valence_spin_splitting_meV": 15, "valence_spin_splitting_coefficient_α_eV_Å": 0.11, "conduction_spin_splitting_meV": 0, "conduction_spin_splitting_coefficient_α_eV_Å": "under 0.05"}, "ground_state": {"method": "r²SCAN", "program": "dft", "energy_above_hull_meV_per_atom": 103, "magnetic_order": "none"}, "notes_on_the_results": {"notes": ["r²SCAN's gap with the coupling, 1.12 eV, is well under HSE06's with spin–orbit coupling, 2.53, which can make the spin splittings many times too large.", "Without the coupling, neither edge is a threefold level that lies clear of the other bands, so no split-off energy is given.", "Spins at the valence edge: the band's two branches lie 15 meV apart. The edge lies 0.075 Å⁻¹ from the zone-boundary point k = (0.5, 0, 0.5), where time reversal makes them meet, and 4.3 meV higher than the band there. Near that point they part by 2αk, with a linear coefficient α of 0.11 eV Å roughly along [1 −3 0] and next to nothing across it. The spins keep mostly to one axis, along [0 0 1]. Their component along it makes up 99% of their squared length, with each direction of k weighted by its splitting squared. Rashba's pattern makes up 57% of the spins' squared length, with the same weights.", "Spins at the conduction edge: the band's two branches lie within 1 meV of each other. Near Γ they have no splitting that is linear in k, or one with a coefficient under 0.05 eV Å. The fit gives about 0.014, which is too small to be resolved here."]}, "run_times": {"this_property": ["r²SCAN+SOC single point with band energies (10 atoms, 98 k-points, with a search for the band edges over many further k-points): 15 s on 16 vCPUs (AMD EPYC)."]}}